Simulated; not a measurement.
{"reaction": "InH2Ph → InH + C6H6", "what": "Reductive elimination of H–Ph from dihydrido(phenyl)indium, in the gas", "ligands": {"Ph": "phenyl"}, "about": "Each species is calculated as one uncharged molecule in vacuum, in its lowest form found, whatever its form in a real solid, liquid or vapour. Molecules are chosen to fill series, and some have never been made.", "series": ["Reductive elimination of H–Ph from MH2Ph, in the gas", "Reductive elimination of H–X from InH2X, in the gas"], "method": {"program": "The DFT code, in Gaussian basis sets, with all electrons and scalar relativity (X2C).", "structures": "Shapes, conformers and spins were searched with the learned potential OrbMol-v2. The lowest few of each spin were then relaxed in PBE0-D3(BJ), which also gave the harmonic vibrations. That used x2c-TZVPPall on C and H, and the energies' basis on other atoms.", "energies": "Single points on those structures, each with a search for lower electronic states, in x2c-TZVPPall (quadruple zeta from K on) with added diffuse functions, and with no counterpoise correction. Open shells are unrestricted, and so is a singlet where that lowers it. Each species has the spin that is lowest in ωB97M-V, which is the main method. ωB97M(2) is a double hybrid.", "CCSD(T)": "On restricted Hartree–Fock orbitals, in x2c-TZVPPall, plus MP2's change on going to x2c-QZVPPall with added diffuse functions. Hf to Hg instead have cc-pwCVTZ-PP and cc-pwCVQZ-PP, with core potentials. The valence is correlated, with any shells just under it, and the rest is frozen. It isn't extrapolated to a complete basis.", "thermal_terms": "An ideal gas at 1 bar, of rigid rotors with PBE0-D3(BJ)'s unscaled harmonic vibrations. The entropy of modes under about 100 cm⁻¹ is damped by Grimme's formula. Only one conformer counts, so entropies and free energies of floppy molecules are rough. All the methods share these terms, and the spin–orbit shift.", "charges_and_bond_orders": "Intrinsic charges and spin populations come from the DFT code's own form of intrinsic atomic orbitals, and bond orders are Wiberg–Mayer indices in similar orbitals.", "spin_orbit_coupling": "Its shift is that of self-consistent two-component PBE0, in a triple-zeta basis with spin–orbit core potentials on heavy atoms. A light degenerate radical has its first-order lowering instead, and a free F, Cl or Br atom has its hydride's shift plus that lowering (an atom's from the DFT code's built-in PBE atom)."}, "check_against_measurements": "This reaction counts as unchecked, as the check had too few cases like it. On 16 measured enthalpies of reductive elimination (of H2, CH4, SiH4 or a halogen, mostly from groups 13 and 14), ωB97M-V is off by a mean of 11 kJ/mol (3.7%), and passes the marks that were set beforehand.", "check_of_the_search": "Of 139 random reactions that were searched again, with 2.5 times the effort and other random starts, 0 of 263 species and 2 of 32 saddles came out over 4 kJ/mol lower. The largest fall in a barrier was 41 kJ/mol (13%). The reaction enthalpies moved by a mean of 0.1 kJ/mol (0.04%). That leaves out 1 whose repeat hadn't ended.", "products_less_reactants": {"enthalpy_at_298_K_kJ_per_mol": {"ωB97M-V": -10.3, "PBE0-D3(BJ)": -12.1, "r²SCAN-D4": -7.1, "ωB97M(2)": -10.6, "CCSD(T)": -20.6}, "agreement": "The 5 values agree on its sign. They span 13 kJ/mol, or 131% of ωB97M-V's.", "its_parts_kJ_per_mol": {"ωB97M-V electronic energy": -17.4, "spin–orbit shift": 0.2, "PBE0-D3(BJ) zero-point energy": 6.3, "heating to 298 K": 0.5}, "PBE0-D3(BJ)_entropy_at_298_K_J_per_mol_K": 116, "ωB97M-V_Gibbs_energy_at_1_bar_kJ_per_mol": {"298 K": -45, "500 K": -68, "700 K": -90}, "D3(BJ)_dispersion's_part_of_PBE0's_value_kJ_per_mol": 7.8}, "barrier": {"path": "One step, in the reactant's spin, in which a hydrogen moves from the centre to the ligand, which leaves. No other mechanism was searched, and one may be faster.", "search": "It's the lowest found in 24 tries with the learned potential OrbMol-v2, refined in PBE0-D3(BJ). Only the potential's own saddle, which lies close by, was followed downhill to both sides.", "check_against_measurements": "This reaction counts as unchecked, as the check had too few cases like it. A check on 9 measured activation energies (of β-hydride elimination from alkyls of B, Al and Ga, and of the decay of SiH4, Si2H6 and GeH4) missed its marks, as only 5 gave a saddle in PBE0. With ωB97M-V added for such saddles, 9 of the same cases give one, and ωB97M-V is off by a mean of 10 kJ/mol (6.3%), and most on Si2H6, whose saddle lies under its products. Its changes between like molecules are 83% off, and too few are clear for a verdict.", "from_the_separate_reactants_to_the_saddle_without_tunnelling": {"enthalpy_at_298_K_kJ_per_mol": {"ωB97M-V": 241.7, "PBE0-D3(BJ)": 218.9, "r²SCAN-D4": 205.6, "ωB97M(2)": 238.3, "CCSD(T)": 224.3}, "agreement": "The 5 values agree on its sign. They span 36 kJ/mol, or 15% of ωB97M-V's.", "its_parts_kJ_per_mol": {"ωB97M-V electronic energy": 246.4, "spin–orbit shift": -0.1, "PBE0-D3(BJ) zero-point energy": -4.7, "heating to 298 K": 0.2}, "PBE0-D3(BJ)_entropy_at_298_K_J_per_mol_K": 11, "ωB97M-V_Gibbs_energy_at_1_bar_kJ_per_mol": {"298 K": 238, "500 K": 238, "700 K": 238}, "D3(BJ)_dispersion's_part_of_PBE0's_value_kJ_per_mol": -0.5}, "saddle_in_PBE0-D3(BJ)": {"imaginary_wavenumber_cm⁻¹": 1230, "breaking": [{"bond": "In–H", "length_Å": 1.704, "order": 0.74}, {"bond": "In–C", "length_Å": 2.416, "order": 0.72}], "forming": [{"bond": "C–H", "length_Å": 1.773, "order": 0.19}], "moving_hydrogen's_intrinsic_charge_e": 0.04, "centre's_intrinsic_charge_e": 0.38, "atoms_Å": "In 0.000 0.000 0.000; H 0.147 -1.674 -0.279; H 0.424 1.370 0.921; C 2.784 0.537 1.786; C 3.620 0.568 2.894; C 3.091 0.395 4.165; C 1.726 0.203 4.327; C 0.896 0.174 3.214; C 1.419 0.306 1.931; H 3.217 0.691 0.800; H 4.685 0.731 2.767; H 3.740 0.426 5.032; H 1.309 0.082 5.320; H -0.174 0.042 3.363"}}, "rates": {"method": "Transition-state theory for this one path, with no tunnelling or recrossing. It's capped where the step or its reverse would outrun the collisions of hard spheres 5 Å across. It's the forward rate alone, in the high-pressure limit, so a small molecule at a reactor's pressure can be far slower, and a surface far faster. The rates aren't checked against measurements, and an error of 10 kJ/mol changes one 8-fold at 300 °C. The methods share their entropies, whose error can be tenfold too, and isn't in the spread.", "200 °C": {"log10_of_the_rate_per_s": {"ωB97M-V": -13.2, "PBE0-D3(BJ)": -10.7, "r²SCAN-D4": -9.3, "ωB97M(2)": -12.9, "CCSD(T)": -11.3}, "spread_across_methods_in_powers_of_ten": 4.0, "in_ωB97M-V": {"set_by": "the saddle", "ΔH_kJ_per_mol": 241, "log10_of_the_prefactor_of_exp(−ΔH/RT)_per_s": 13.3}}, "300 °C": {"log10_of_the_rate_per_s": {"ωB97M-V": -8.6, "PBE0-D3(BJ)": -6.5, "r²SCAN-D4": -5.3, "ωB97M(2)": -8.3, "CCSD(T)": -7.0}, "spread_across_methods_in_powers_of_ten": 3.3, "in_ωB97M-V": {"set_by": "the saddle", "ΔH_kJ_per_mol": 240, "log10_of_the_prefactor_of_exp(−ΔH/RT)_per_s": 13.3}}, "400 °C": {"log10_of_the_rate_per_s": {"ωB97M-V": -5.3, "PBE0-D3(BJ)": -3.5, "r²SCAN-D4": -2.5, "ωB97M(2)": -5.0, "CCSD(T)": -3.9}, "spread_across_methods_in_powers_of_ten": 2.8, "in_ωB97M-V": {"set_by": "the saddle", "ΔH_kJ_per_mol": 239, "log10_of_the_prefactor_of_exp(−ΔH/RT)_per_s": 13.3}}}, "species": [{"species": "InH2Ph", "name": "dihydrido(phenyl)indium", "formula": "C6H7In", "spin": "singlet", "starts_relaxed": {"by the learned potential": 24, "by DFT, until clearly higher": 1}, "in_PBE0-D3(BJ)": {"bonds_to_the_centre": [{"ligand": "H", "count": 2, "distances_Å": {"In–H": 1.727}, "bond_order": 0.93, "relaxed_force_constant_N_per_m": 186, "ligand's_intrinsic_charge_e": -0.18}, {"ligand": "Ph", "count": 1, "distances_Å": {"In–C": 2.14}, "bond_order": 0.86, "relaxed_force_constant_N_per_m": 208, "ligand's_intrinsic_charge_e": -0.29}], "angles_degrees": {"C–In–H": [119], "H–In–H": [123]}, "centre's_charge_e": {"intrinsic": 0.66, "Bader": 1.16}, "dipole_moment_D": 0.77, "highest_filled_level_eV": -7.35, "orbital_gap_eV": 5.57, "zero_point_energy_kJ_per_mol": 267.5, "entropy_at_298_K_J_per_mol_K": 360, "strongest_harmonic_infrared_bands_[cm⁻¹,km/mol]": [[369, 64], [529, 135], [584, 233], [722, 43], [1804, 457]], "atoms_Å": "In 0.000 0.000 0.000; H 0.673 -0.272 -1.567; H -1.701 0.109 0.278; C 2.714 0.137 1.495; C 3.577 0.274 2.573; C 3.068 0.487 3.845; C 1.696 0.562 4.037; C 0.837 0.426 2.955; C 1.328 0.210 1.664; H 3.132 -0.029 0.507; H 4.649 0.215 2.420; H 3.740 0.593 4.688; H 1.295 0.728 5.030; H -0.233 0.488 3.126"}}, {"species": "InH", "name": "indium monohydride", "formula": "HIn", "spin": "singlet", "spins_tried": ["singlet", "triplet"], "starts_relaxed": {"by the learned potential": 14, "by DFT, until clearly higher": 2}, "in_PBE0-D3(BJ)": {"bonds_to_the_centre": [{"ligand": "H", "count": 1, "distances_Å": {"In–H": 1.851}, "bond_order": 0.94, "relaxed_force_constant_N_per_m": 124, "ligand's_intrinsic_charge_e": -0.24}], "centre's_charge_e": {"intrinsic": 0.24, "Bader": 0.5}, "dipole_moment_D": 0.8, "highest_filled_level_eV": -5.7, "orbital_gap_eV": 3.95, "zero_point_energy_kJ_per_mol": 8.7, "entropy_at_298_K_J_per_mol_K": 208, "strongest_harmonic_infrared_bands_[cm⁻¹,km/mol]": [[1454, 933]], "atoms_Å": "In 0.000 0.000 0.000; H -0.971 0.899 1.295"}}, {"species": "C6H6", "name": "benzene", "formula": "C6H6", "smiles": "c1ccccc1", "spin": "singlet"}], "run_times": ["search over shapes, conformers and spins, with the learned potential OrbMol-v2, 3 runs (2 to 14 atoms): 8 to 87 s each on 4 vCPUs (AMD EPYC).", "PBE0-D3(BJ) relaxations and vibrations, in the DFT code (14 atoms): 129 s on 8 vCPUs (AMD EPYC).", "single points in four functionals, with PBE0's charges and bond orders, in the DFT code, 2 runs (14 atoms): 118 to 189 s each on 8 vCPUs (AMD EPYC).", "PBE0-D3(BJ) relaxations and vibrations, in the DFT code, 2 runs (2 to 12 atoms): 30 to 37 s each on 4 vCPUs (AMD EPYC).", "single points in four functionals, with PBE0's charges and bond orders, in the DFT code, 2 runs (2 to 12 atoms): 29 to 59 s each on 4 vCPUs (AMD EPYC).", "PBE0 single points without and with spin–orbit coupling, in the DFT code, 4 runs (2 to 14 atoms): 4 to 16 s each on 4 vCPUs (AMD EPYC).", "CCSD(T) in a triple-zeta basis, and MP2 in a quadruple-zeta one, in the DFT code, 3 runs (12 to 14 atoms): 21 to 124 s each on 16 vCPUs (AMD EPYC).", "CCSD(T) in a triple-zeta basis, and MP2 in a quadruple-zeta one, in the DFT code (2 atoms): 6 s on 4 vCPUs (AMD EPYC).", "search for the saddle point, with the learned potential OrbMol-v2 (14 atoms): 211 s on 4 vCPUs (AMD EPYC).", "PBE0-D3(BJ) saddle search and vibrations, in the DFT code (14 atoms): 147 s on 8 vCPUs (Intel Xeon)."]}